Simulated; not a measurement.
{"film": "amorphous InGaZnO₄", "defect": "one added H", "method": "Plane-wave PAW DFT in VASP 6.6.1, with the potentials In_d, Ga_d_GW, Zn, O and H, at 450 eV, in a periodic amorphous cell of about 72 metal atoms, made self-consistent at the one k-point (¼, ¼, ¼). Each run begins with a rough one in PBEsol, which in a charged cell gives a BRMIX warning, as it starts from neutral atoms. Every run is a single point at a structure that r²SCAN relaxed in our DFT code, in a cell that a learned potential had quenched. A defect's structure is a minimum from a search about one site. It needn't be the lowest there, nor its charge the stable one. The cell has one defect for about 100 O, and a uniform background cancels any charge. Its O are matched to the perfect film's by the least movement, which also names any vacant site, and a distance from the defect is from the nearest of that site and its H. r²SCAN and LAK are meta-GGAs, and HSE06 is a screened hybrid. A shift is a core electron's binding energy, as XPS sees it, less its element's mean in the perfect cell. An initial-state shift has no hole, and is that of the depth of r²SCAN's 1s level, for the metals too. A shift with the hole comes from the cost in total energy of taking an electron from one atom's O 1s, In 3d, Ga 2p or Zn 2p shell and out of the cell, while the valence electrons relax, without spin, and the atoms and the other core electrons are held. That cost less the 1s level's depth is set against its mean over eight O, or two atoms of that metal, drawn at random from the perfect cell, and the difference is added to the initial-state shift. A defect's cell is aligned with the perfect one on the levels of the half of the atoms that lie furthest from the defect. The atoms described are any hydroxyl's O, the nearest metal to any H on metal and, where electrons are trapped, the nearby metal or pair of metals whose spheres gain most s electrons in r²SCAN. Beside an H, those must also match the metals that hold the electrons in our DFT code. If that leaves no O or no metal, the most changed one is added, which is that within 4 Å whose 1s level the defect moves most, up or down. In, Ga and Zn count as bonded to O within 2.65, 2.35 and 2.5 Å, and to H within 2.45, 2.2 and 2.25, and H to O within 1.3.", "film's_making": "The film is modelled by 8 cubic, periodic and stoichiometric cells of 168 atoms, with no surface and no hydrogen of their own. A learned potential cooled each from a melt, at 10 K/ps from 1,900 to 700 K, at no pressure. r²SCAN relaxed the cells to zero pressure, though a cube keeps a shear stress of about 1 GPa, and aged them: it put a vacancy (neutral, and +2) or a proton at each O, or a hydride beside each metal atom, relaxed, undid that and relaxed again, and kept any form that was over 0.04 eV lower with no O–O or metal–metal bond. A wider search can still find lower ones. A sputtered or ALD film isn't made so, and its structure may differ.", "known_errors": "An initial-state shift can have the wrong sign beside a defect: in our first 450 or so defects, r²SCAN's hole added 0.4 to 1.0 eV at a hydroxyl, and took 0.3 to 1.0 eV from a metal with trapped electrons, 0.2 ± 0.1 from a hydride's metal and 0.1 ± 0.2 from an O beside a vacancy. Beside a charged defect that was alone, with no free carriers, the shifts would be roughly 0.2 eV higher for each positive charge and lower for each negative one, which can be 100% of them, and that isn't added. The few drawn atoms leave the zero of the shifts with a hole unsure by about 0.04 eV, or 8% of a shift of 0.5 eV. In five defects' cells, a cutoff of 600 eV or four k-points moved r²SCAN's shifts by at most 0.01 eV, or 2% of their mean size. Between gases, such shifts were within about 5% of those of PySCF with all electrons, though each metal had only two or three gases. No larger cell was tried, and no second code has repeated a film.", "lab_check": "Against hydroxyls' measured O 1s shifts in eight crystalline hydroxides and oxyhydroxides, r²SCAN's were 14% (0.16 eV) off on average, mostly too small, which passes our bar of 25%. LAK's and HSE06's were 12% off. In amorphous InGaZnO₄, ZnGa₂O₄ and ZnAl₂O₄, seven separations of O 1s from a metal's line, less the same in that metal's own oxide, were 92% (0.23 eV) off in r²SCAN, which misses that bar, though the sources themselves scatter by 0.1 to 0.3 eV. The shifts of metal–metal bonds in GaSe and InSe had the right sign and were 33% too small, but are too few for a test. No shift at a vacancy or a hydride was checked.", "series": "XPS shifts: added H atoms in amorphous InGaZnO₄", "cell": {"name": "cell 8, site 101", "atoms_with_no_defect": "In24 Ga24 Zn24 O96", "side_Å": 12.92, "film's_density_g/cm³": 5.84}, "charge": "−1", "hydrogen_is": "a hydroxyl", "atoms_within_4_Å_of_the_defect_or_described_below,_by_their_numbers_in_this_cell,_xyz_in_Å": "H 168: 0.00 0.00 0.00; O 96: -0.08 -0.78 0.57; O 150: 0.45 -0.84 -2.05; Zn 69: -2.21 -0.87 0.62; Ga 46: 2.12 -0.10 -1.59; Zn 67: 0.88 -0.89 2.34; In 21: 0.16 -2.58 -0.96; O 101: -2.63 0.55 -0.65; O 117: 2.35 1.44 -0.56; Zn 48: 1.43 2.24 0.96; O 116: -0.54 2.62 0.95; O 131: 1.34 1.02 2.55; Zn 62: -0.78 1.59 2.57; Zn 59: -1.94 2.41 -0.49; O 133: -2.18 0.23 2.41; O 115: -1.89 -2.73 -0.22; O 86: 3.20 -1.36 -0.78; O 155: 0.76 -3.58 0.81; O 143: -1.32 2.62 -2.35; Ga 40: -3.29 -0.14 -2.20; Zn 65: 0.18 -3.06 3.03", "about_this_form": ["The perfect film here is a lower form of the cell, to which the search for this defect led, though the drawn atoms are the first form's.", "Its H is bonded as at charge +1, and metals nearby trap the two further electrons. Except in Ga-rich films with no In, such forms nearly always lie over their site's form at +1 in HSE06, even with the Fermi level at the conduction edge.", "The film doesn't go back once this defect is undone, so its changes include a lasting rearrangement."], "atoms": [{"line": "O 1s of atom 96", "is": "a hydroxyl's O", "neighbours_(and_how_many_O_each_metal_has)": "Zn at 2.02 Å (3 O), Zn at 2.14 Å (5 O), In at 2.37 Å (6 O); H at 0.966 Å", "from_the_defect_Å": 0.97, "in_the_perfect_film": "Zn at 1.92 Å (4 O), Zn at 1.93 Å (4 O), Zn at 1.94 Å (5 O), Zn at 2.23 Å (5 O)", "moved_from_there_Å": 1.97, "initial-state_shift_in_r²SCAN_eV": 0.47, "of_which_the_change_from_the_perfect_film_eV": 0.69, "shift_with_the_hole_eV": {"r²SCAN": 1.02, "LAK": 1.13, "HSE06": 0.99}}, {"line": "Zn 2p of atom 67", "is": "a metal with a share of the trapped electrons", "neighbours": "O at 1.97, 2.02 and 2.07 Å; nearest metal Zn at 2.38 Å", "from_the_defect_Å": 2.65, "in_the_perfect_film": "O at 1.93, 1.98, 2.03 and 2.03 Å; nearest metal Zn at 2.82 Å", "moved_from_there_Å": 0.8, "s_electrons_gained_in_r²SCAN": 0.09, "initial-state_shift_in_r²SCAN_eV": 0.81, "of_which_the_change_from_the_perfect_film_eV": 0.78, "shift_with_the_hole_eV": {"r²SCAN": 0.18, "LAK": 0.15, "HSE06": 0.16}}, {"line": "Zn 2p of atom 65", "is": "a metal with a share of the trapped electrons", "neighbours": "O at 2.01, 2.02, 2.20 and 2.35 Å; nearest metal Zn at 2.38 Å", "from_the_defect_Å": 4.31, "in_the_perfect_film": "O at 1.94, 1.99, 2.03, 2.18 and 2.23 Å; nearest metal Zn at 2.82 Å", "moved_from_there_Å": 0.29, "s_electrons_gained_in_r²SCAN": 0.07, "initial-state_shift_in_r²SCAN_eV": 0.66, "of_which_the_change_from_the_perfect_film_eV": 0.72, "shift_with_the_hole_eV": {"r²SCAN": 0.04, "LAK": 0.02, "HSE06": -0.01}}], "other_atoms_within_4_Å": {"columns": "the atom (and its neighbours), its distance from the defect in Å, its initial-state shift in r²SCAN, and the change in that from the perfect film, in eV", "rows": ["O 150 (InGa2, was InGaZn) 2.26 -0.10 -0.13", "Zn 69 (5 O) 2.46 -0.17 0.03", "Ga 46 (4 O) 2.65 0.11 0.13", "In 21 (6 O) 2.75 -0.07 0.32", "O 101 (GaZn2) 2.76 -0.29 0.18", "O 117 (Ga2Zn) 2.81 0.69 0.23", "Zn 48 (4 O) 2.82 0.28 0.25", "O 116 (InZn3) 2.84 0.28 0.14", "O 131 (Zn5) 3.06 0.39 0.13", "Zn 62 (4 O) 3.12 0.69 0.31", "Zn 59 (4 O) 3.14 0.13 0.10", "O 133 (GaZn3) 3.25 0.61 0.37", "O 115 (In3Zn) 3.33 -0.12 -0.01", "O 86 (Ga2Zn) 3.57 -0.19 0.14", "O 155 (In3Zn) 3.75 -0.01 0.12", "O 143 (InGaZn) 3.76 0.06 0.12", "Ga 40 (4 O) 3.96 0.01 0.27"]}, "initial-state_shifts_in_r²SCAN_of_the_cell's_95_O_other_than_a_hydroxyl's": {"mean_change_from_the_perfect_film_of_the_10_within_4_Å_eV": 0.13, "greatest_eV": {"here": 0.85, "at_the_same_sites_in_the_perfect_film": 0.99}, "number_over_+0.8_eV": {"here": 2, "at_the_same_sites_in_the_perfect_film": 3}}, "rough_addition_to_the_shifts_beside_the_defect_if_it_were_alone,_with_no_background_or_free_carriers,_as_a_point_charge_in_the_film's_calculated_static_permittivity_eV": -0.2, "mean_seconds_for_one_hole_on_16_vCPUs,_with_the_last_two_starting_from_r²SCAN's_orbitals": {"the start in PBEsol": 296, "r²SCAN": 473, "LAK": 527, "HSE06": 3128}, "run_times": ["r²SCAN ground state, with core levels and field gradients, in VASP, 2 runs (168 to 169 atoms): 598 to 638 s each on 16 vCPUs (AMD EPYC).", "single points with a core hole in r²SCAN, then LAK, then HSE06, in VASP, 3 runs (169 atoms): 3,546 to 5,239 s each on 16 vCPUs (AMD EPYC, Intel Xeon).", "LAK ground state, with core levels and field gradients, in VASP (169 atoms): 692 s on 16 vCPUs (Intel Xeon).", "HSE06 ground state, with core levels and field gradients, in VASP (169 atoms): 3,539 s on 16 vCPUs (Intel Xeon)."]}